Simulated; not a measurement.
{"series": "on Si(100)-(2×1), with one H on each dimer atom: VOL₃ binds at Si–H and loses L as HL", "what_changes": "the ligand L", "about": "These values are gathered from the members' own records, and the series may have further members that aren't given here. A pair of members is compared in the methods that have both. The methods disagree on it if two put it in opposite orders, each by more than any stated margin, and it's otherwise too close to tell if one is within that margin. Signs are counted likewise. A percentage is null where the mean size is within the margin. Agreement between methods doesn't show that they're right.", "quantities": [{"quantity": "the barrier from the lowest earlier minimum on the surface to the saddle, in eV", "methods_and_checks": ["Plane-wave PAW DFT on slabs in the DFT code, with no zero-point terms. A learned potential proposed the structures, r²SCAN+rVV10 converged them, and any other method is a single point on those. This sort of step hasn't been checked against measurements. Where 17 of our saddles' energies from the gas were set against experiments, mostly for small molecules on silicon and metals, r²SCAN+rVV10 was off by 0.38 eV on average (70% of their mean size), and too low in 16. On the same structures the error was 0.30 eV (55%) in rev-vdW-DF2, 0.28 eV (51%) in RPBE. RPBE has no dispersion term, so can put a state that dispersion binds, as it does a large adsorbed molecule, far too high. The methods' agreement is therefore also counted without it. A value “on a cluster” is a hybrid's on the slab, corrected to the named method on a cluster that is cut from it, and so isn't independent of that hybrid's."], "members": [{"member": "Cl", "note": "Its own record lists a doubt.", "r²SCAN+rVV10": 1.37, "HSE06-D3(BJ)": 1.25, "rev-vdW-DF2": 1.35, "RPBE": 1.64, "ωB97M-V on a cluster": 1.42}, {"member": "OiPr", "note": "Its own record lists a doubt.", "r²SCAN+rVV10": 1.53, "HSE06-D3(BJ)": 1.49, "rev-vdW-DF2": 1.49, "RPBE": 1.61, "ωB97M-V on a cluster": 1.7}], "agreement": {"margin": 0.03, "all methods but RPBE and ωB97M-V on a cluster": {"on_each_member's_sign": {"agree": 2, "disagree": 0}, "on_each_pair's_order": {"agree": 1, "disagree": 0}}, "all methods": {"on_each_member's_sign": {"agree": 2, "disagree": 0}, "on_each_pair's_order": {"agree": 0, "disagree": 0, "too_close_to_tell": 1}}, "HSE06-D3(BJ) against r²SCAN+rVV10": {"on_each_member's_sign": {"agree": 2, "disagree": 0}, "on_each_pair's_order": {"agree": 1, "disagree": 0}, "mean_difference": -0.08, "mean_absolute_difference_as_percent_of_the_mean_size": 5.5, "mean_absolute_difference_in_changes_between_members_as_percent_of_their_mean_size": 50.0}, "rev-vdW-DF2 against r²SCAN+rVV10": {"on_each_member's_sign": {"agree": 2, "disagree": 0}, "on_each_pair's_order": {"agree": 1, "disagree": 0}, "mean_difference": -0.03, "mean_absolute_difference_as_percent_of_the_mean_size": 2.1, "mean_absolute_difference_in_changes_between_members_as_percent_of_their_mean_size": 12.5}, "RPBE against r²SCAN+rVV10": {"on_each_member's_sign": {"agree": 2, "disagree": 0}, "on_each_pair's_order": {"agree": 0, "disagree": 0, "too_close_to_tell": 1}, "mean_difference": 0.175, "mean_absolute_difference_as_percent_of_the_mean_size": 12.1, "mean_absolute_difference_in_changes_between_members_as_percent_of_their_mean_size": 118.7}, "ωB97M-V on a cluster against r²SCAN+rVV10": {"on_each_member's_sign": {"agree": 2, "disagree": 0}, "on_each_pair's_order": {"agree": 1, "disagree": 0}, "mean_difference": 0.11, "mean_absolute_difference_as_percent_of_the_mean_size": 7.6, "mean_absolute_difference_in_changes_between_members_as_percent_of_their_mean_size": 75.0}}}, {"quantity": "the largest rise on the whole way from the reactants to the products, any desorption included, in eV", "methods_and_checks": ["Plane-wave PAW DFT on slabs in the DFT code, with no zero-point terms. A learned potential proposed the structures, r²SCAN+rVV10 converged them, and any other method is a single point on those. This sort of step hasn't been checked against measurements. Where 17 of our saddles' energies from the gas were set against experiments, mostly for small molecules on silicon and metals, r²SCAN+rVV10 was off by 0.38 eV on average (70% of their mean size), and too low in 16. On the same structures the error was 0.30 eV (55%) in rev-vdW-DF2, 0.28 eV (51%) in RPBE. RPBE has no dispersion term, so can put a state that dispersion binds, as it does a large adsorbed molecule, far too high. The methods' agreement is therefore also counted without it. A value “on a cluster” is a hybrid's on the slab, corrected to the named method on a cluster that is cut from it, and so isn't independent of that hybrid's."], "members": [{"member": "Cl", "note": "Its own record lists a doubt.", "r²SCAN+rVV10": 1.37, "HSE06-D3(BJ)": 1.25, "rev-vdW-DF2": 1.35, "RPBE": 1.95, "ωB97M-V on a cluster": 1.42}, {"member": "OiPr", "note": "Its own record lists a doubt.", "r²SCAN+rVV10": 1.53, "HSE06-D3(BJ)": 1.49, "rev-vdW-DF2": 1.49, "RPBE": 2.04, "ωB97M-V on a cluster": 1.7}], "agreement": {"margin": 0.03, "all methods but RPBE and ωB97M-V on a cluster": {"on_each_member's_sign": {"agree": 2, "disagree": 0}, "on_each_pair's_order": {"agree": 1, "disagree": 0}}, "all methods": {"on_each_member's_sign": {"agree": 2, "disagree": 0}, "on_each_pair's_order": {"agree": 1, "disagree": 0}}, "HSE06-D3(BJ) against r²SCAN+rVV10": {"on_each_member's_sign": {"agree": 2, "disagree": 0}, "on_each_pair's_order": {"agree": 1, "disagree": 0}, "mean_difference": -0.08, "mean_absolute_difference_as_percent_of_the_mean_size": 5.5, "mean_absolute_difference_in_changes_between_members_as_percent_of_their_mean_size": 50.0}, "rev-vdW-DF2 against r²SCAN+rVV10": {"on_each_member's_sign": {"agree": 2, "disagree": 0}, "on_each_pair's_order": {"agree": 1, "disagree": 0}, "mean_difference": -0.03, "mean_absolute_difference_as_percent_of_the_mean_size": 2.1, "mean_absolute_difference_in_changes_between_members_as_percent_of_their_mean_size": 12.5}, "RPBE against r²SCAN+rVV10": {"on_each_member's_sign": {"agree": 2, "disagree": 0}, "on_each_pair's_order": {"agree": 1, "disagree": 0}, "mean_difference": 0.545, "mean_absolute_difference_as_percent_of_the_mean_size": 37.6, "mean_absolute_difference_in_changes_between_members_as_percent_of_their_mean_size": 43.7}, "ωB97M-V on a cluster against r²SCAN+rVV10": {"on_each_member's_sign": {"agree": 2, "disagree": 0}, "on_each_pair's_order": {"agree": 1, "disagree": 0}, "mean_difference": 0.11, "mean_absolute_difference_as_percent_of_the_mean_size": 7.6, "mean_absolute_difference_in_changes_between_members_as_percent_of_their_mean_size": 75.0}}}, {"quantity": "the saddle's energy from the gas, in eV", "methods_and_checks": ["Plane-wave PAW DFT on slabs in the DFT code, with no zero-point terms. A learned potential proposed the structures, r²SCAN+rVV10 converged them, and any other method is a single point on those. This sort of step hasn't been checked against measurements. Where 17 of our saddles' energies from the gas were set against experiments, mostly for small molecules on silicon and metals, r²SCAN+rVV10 was off by 0.38 eV on average (70% of their mean size), and too low in 16. On the same structures the error was 0.30 eV (55%) in rev-vdW-DF2, 0.28 eV (51%) in RPBE. RPBE has no dispersion term, so can put a state that dispersion binds, as it does a large adsorbed molecule, far too high. The methods' agreement is therefore also counted without it. A value “on a cluster” is a hybrid's on the slab, corrected to the named method on a cluster that is cut from it, and so isn't independent of that hybrid's."], "members": [{"member": "Cl", "note": "Its own record lists a doubt.", "r²SCAN+rVV10": 0.99, "HSE06-D3(BJ)": 0.73, "rev-vdW-DF2": 0.98, "RPBE": 1.95, "ωB97M-V on a cluster": 0.93}, {"member": "OiPr", "note": "Its own record lists a doubt.", "r²SCAN+rVV10": 0.87, "HSE06-D3(BJ)": 0.62, "rev-vdW-DF2": 0.8, "RPBE": 2.01, "ωB97M-V on a cluster": 0.87}], "agreement": {"margin": 0.03, "all methods but RPBE and ωB97M-V on a cluster": {"on_each_member's_sign": {"agree": 2, "disagree": 0}, "on_each_pair's_order": {"agree": 1, "disagree": 0}}, "all methods": {"on_each_member's_sign": {"agree": 2, "disagree": 0}, "on_each_pair's_order": {"agree": 0, "disagree": 1}}, "HSE06-D3(BJ) against r²SCAN+rVV10": {"on_each_member's_sign": {"agree": 2, "disagree": 0}, "on_each_pair's_order": {"agree": 1, "disagree": 0}, "mean_difference": -0.255, "mean_absolute_difference_as_percent_of_the_mean_size": 27.4, "mean_absolute_difference_in_changes_between_members_as_percent_of_their_mean_size": 8.3}, "rev-vdW-DF2 against r²SCAN+rVV10": {"on_each_member's_sign": {"agree": 2, "disagree": 0}, "on_each_pair's_order": {"agree": 1, "disagree": 0}, "mean_difference": -0.04, "mean_absolute_difference_as_percent_of_the_mean_size": 4.3, "mean_absolute_difference_in_changes_between_members_as_percent_of_their_mean_size": 50.0}, "RPBE against r²SCAN+rVV10": {"on_each_member's_sign": {"agree": 2, "disagree": 0}, "on_each_pair's_order": {"agree": 0, "disagree": 1}, "mean_difference": 1.05, "mean_absolute_difference_as_percent_of_the_mean_size": 112.9, "mean_absolute_difference_in_changes_between_members_as_percent_of_their_mean_size": 150.0}, "ωB97M-V on a cluster against r²SCAN+rVV10": {"on_each_member's_sign": {"agree": 2, "disagree": 0}, "on_each_pair's_order": {"agree": 1, "disagree": 0}, "mean_difference": -0.03, "mean_absolute_difference_as_percent_of_the_mean_size": 3.2, "mean_absolute_difference_in_changes_between_members_as_percent_of_their_mean_size": 50.0}}}, {"quantity": "the adsorption energy, in eV", "methods_and_checks": ["Plane-wave PAW DFT on slabs in the DFT code, with no zero-point terms. A learned potential proposed the structures, r²SCAN+rVV10 converged them, and any other method is a single point on those. This sort of step hasn't been checked against measurements. Where 17 of our saddles' energies from the gas were set against experiments, mostly for small molecules on silicon and metals, r²SCAN+rVV10 was off by 0.38 eV on average (70% of their mean size), and too low in 16. On the same structures the error was 0.30 eV (55%) in rev-vdW-DF2, 0.28 eV (51%) in RPBE. RPBE has no dispersion term, so can put a state that dispersion binds, as it does a large adsorbed molecule, far too high. The methods' agreement is therefore also counted without it. A value “on a cluster” is a hybrid's on the slab, corrected to the named method on a cluster that is cut from it, and so isn't independent of that hybrid's."], "members": [{"member": "Cl", "note": "Its own record lists a doubt.", "r²SCAN+rVV10": -0.38, "HSE06-D3(BJ)": -0.53, "rev-vdW-DF2": -0.36, "RPBE": 0.31, "ωB97M-V on a cluster": -0.49}, {"member": "OiPr", "note": "Its own record lists a doubt.", "r²SCAN+rVV10": -0.66, "HSE06-D3(BJ)": -0.87, "rev-vdW-DF2": -0.69, "RPBE": 0.41, "ωB97M-V on a cluster": -0.83}], "agreement": {"margin": 0.03, "all methods but RPBE and ωB97M-V on a cluster": {"on_each_member's_sign": {"agree": 2, "disagree": 0}, "on_each_pair's_order": {"agree": 1, "disagree": 0}}, "all methods": {"on_each_member's_sign": {"agree": 0, "disagree": 2}, "on_each_pair's_order": {"agree": 0, "disagree": 1}}, "HSE06-D3(BJ) against r²SCAN+rVV10": {"on_each_member's_sign": {"agree": 2, "disagree": 0}, "on_each_pair's_order": {"agree": 1, "disagree": 0}, "mean_difference": -0.18, "mean_absolute_difference_as_percent_of_the_mean_size": 34.6, "mean_absolute_difference_in_changes_between_members_as_percent_of_their_mean_size": 21.4}, "rev-vdW-DF2 against r²SCAN+rVV10": {"on_each_member's_sign": {"agree": 2, "disagree": 0}, "on_each_pair's_order": {"agree": 1, "disagree": 0}, "mean_difference": -0.005, "mean_absolute_difference_as_percent_of_the_mean_size": 4.8, "mean_absolute_difference_in_changes_between_members_as_percent_of_their_mean_size": 17.9}, "RPBE against r²SCAN+rVV10": {"on_each_member's_sign": {"agree": 0, "disagree": 2}, "on_each_pair's_order": {"agree": 0, "disagree": 1}, "mean_difference": 0.88, "mean_absolute_difference_as_percent_of_the_mean_size": 169.2, "mean_absolute_difference_in_changes_between_members_as_percent_of_their_mean_size": 135.7}, "ωB97M-V on a cluster against r²SCAN+rVV10": {"on_each_member's_sign": {"agree": 2, "disagree": 0}, "on_each_pair's_order": {"agree": 1, "disagree": 0}, "mean_difference": -0.14, "mean_absolute_difference_as_percent_of_the_mean_size": 26.9, "mean_absolute_difference_in_changes_between_members_as_percent_of_their_mean_size": 21.4}}}, {"quantity": "the reaction energy, in eV", "methods_and_checks": ["Plane-wave PAW DFT on slabs in the DFT code, with no zero-point terms. A learned potential proposed the structures, r²SCAN+rVV10 converged them, and any other method is a single point on those. This sort of step hasn't been checked against measurements. Where 17 of our saddles' energies from the gas were set against experiments, mostly for small molecules on silicon and metals, r²SCAN+rVV10 was off by 0.38 eV on average (70% of their mean size), and too low in 16. On the same structures the error was 0.30 eV (55%) in rev-vdW-DF2, 0.28 eV (51%) in RPBE. RPBE has no dispersion term, so can put a state that dispersion binds, as it does a large adsorbed molecule, far too high. The methods' agreement is therefore also counted without it. A value “on a cluster” is a hybrid's on the slab, corrected to the named method on a cluster that is cut from it, and so isn't independent of that hybrid's."], "members": [{"member": "Cl", "note": "Its own record lists a doubt.", "r²SCAN+rVV10": 0.64, "HSE06-D3(BJ)": 0.28, "rev-vdW-DF2": 0.61, "RPBE": 1.08, "ωB97M-V on a cluster": 0.26}, {"member": "OiPr", "note": "Its own record lists a doubt.", "r²SCAN+rVV10": 0.49, "HSE06-D3(BJ)": 0.07, "rev-vdW-DF2": 0.41, "RPBE": 0.9}], "agreement": {"margin": 0.03, "all methods but RPBE and ωB97M-V on a cluster": {"on_each_member's_sign": {"agree": 2, "disagree": 0}, "on_each_pair's_order": {"agree": 1, "disagree": 0}}, "all methods": {"on_each_member's_sign": {"agree": 2, "disagree": 0}, "on_each_pair's_order": {"agree": 1, "disagree": 0}}, "HSE06-D3(BJ) against r²SCAN+rVV10": {"on_each_member's_sign": {"agree": 2, "disagree": 0}, "on_each_pair's_order": {"agree": 1, "disagree": 0}, "mean_difference": -0.39, "mean_absolute_difference_as_percent_of_the_mean_size": 69.0, "mean_absolute_difference_in_changes_between_members_as_percent_of_their_mean_size": 40.0}, "rev-vdW-DF2 against r²SCAN+rVV10": {"on_each_member's_sign": {"agree": 2, "disagree": 0}, "on_each_pair's_order": {"agree": 1, "disagree": 0}, "mean_difference": -0.055, "mean_absolute_difference_as_percent_of_the_mean_size": 9.7, "mean_absolute_difference_in_changes_between_members_as_percent_of_their_mean_size": 33.3}, "RPBE against r²SCAN+rVV10": {"on_each_member's_sign": {"agree": 2, "disagree": 0}, "on_each_pair's_order": {"agree": 1, "disagree": 0}, "mean_difference": 0.425, "mean_absolute_difference_as_percent_of_the_mean_size": 75.2, "mean_absolute_difference_in_changes_between_members_as_percent_of_their_mean_size": 20.0}}}]}